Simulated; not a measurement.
{"formula": "VPd4Ag", "space_group": "Pmmm", "property": "electric field gradients and quadrupole couplings", "method": {"name": "r²SCAN", "program": "our DFT code", "known_error": "In our tests on 74 crystals, none a known magnet or with a U, 83 quadrupole couplings lay typically 10% from the measured ones, but small ones can be far off, and in four salts with nearly degenerate d orbitals Fe's Mössbauer splittings were mostly 1.6 to 3 times too large."}, "notes": ["The gradients are for atoms at rest. Vzz is the tensor's principal value of largest size. A coupling is the size of eQVzz/h, for the isotope's tabulated quadrupole moment Q (Stone, IAEA, INDC(NDS)-0833, 2021). A site's number counts its element's sites in the structure's order.", "The gradients are those of the magnetic state, whose order, uneven filling of the orbitals or slight distortion can give a site a gradient or an asymmetry that the structure's symmetry forbids. Where it makes a site's atoms differ, the largest is given. An NQR line leaves out the hyperfine field of that order, which would split it.", "The remaining notes are on the crystal's structure and ground state.", "r²SCAN can give a metal moments that are too large, or that the real one lacks, and can choose the wrong order."], "caution": "Some of these results are doubtful; see the notes after them.", "structure": {"cell": {"a": 2.774, "b": 3.916, "c": 8.306}, "sites": [["V", "1a", 0, 0, 0], ["Pd", "2q", 0, 0, 0.3224], ["Pd", "2t", 0.5, 0.5, 0.1589], ["Ag", "1h", 0.5, 0.5, 0.5]], "relaxed_in": "r²SCAN", "starting_structure": "a calculated one from the Alexandria database"}, "values": {"sites": {"V": {"Vzz_1e21_V_per_m2": 3.13, "asymmetry": 0.0, "Vzz_axis": "along c (towards a neighbouring Pd)", "isotope": "51V", "quadrupole_coupling_size_MHz": 3.94, "highest_NQR_line_MHz": 0.844}, "Pd1": {"Vzz_1e21_V_per_m2": 6.15, "asymmetry": 0.03, "isotope": "105Pd", "quadrupole_coupling_size_MHz": 98.2, "highest_NQR_line_MHz": 29.4}, "Pd2": {"Vzz_1e21_V_per_m2": 4.18, "asymmetry": 0.67, "isotope": "105Pd", "quadrupole_coupling_size_MHz": 66.6, "highest_NQR_line_MHz": 18.6}, "Ag": {"Vzz_1e21_V_per_m2": 1.17, "asymmetry": 0.17}}}, "ground_state": {"method": "r²SCAN", "program": "our DFT code", "energy_above_hull_meV_per_atom": 31, "magnetic_order": "antiferromagnetic"}, "notes_on_the_results": {"notes": ["By Löwdin's projections, V's d orbitals hold 3.70 electrons, and dxy + dx²−y² − (dxz + dyz)/2 − dz² is +0.25, with z along the axis of Vzz. These counts move charge from anions to cations, so they compare only between sites with like neighbours, and to about 0.03 electron. A positive imbalance makes Vzz more positive, but uneven p orbitals, which aren't counted, often outweigh it.", "The gradient at Pd1 and Pd2 is what is left of large parts that cancel. In our repeats of gradients over 0.3 × 10²¹ V/m² that passed our other checks, our DFT code's and VASP's sizes differed by over a quarter at 3 of 36 sites of Pd and 12 of 55 of Pt.", "At Pd1, Pd2 and Ag, a coarser mesh of k-points may change the gradient by up to a quarter, or by 0.04 × 10²¹ V/m² where it is small."]}, "run_times": {"this_property": ["Our DFT code, r²SCAN single point with electric field gradients, 2 runs (12 atoms, spin-polarised): 36 s (486 k-points) and 53 s (1,080 k-points) on 16 vCPUs (AMD EPYC).", "Our DFT code, r²SCAN single point (12 atoms, 648 k-points, spin-polarised): 44 s on 16 vCPUs (AMD EPYC).", "Together these used 35 vCPU-minutes."]}}